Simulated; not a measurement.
{"formula": "Y3Ag2Ga3", "space_group": "Cmcm", "property": "Bader charges", "method": {"name": "r²SCAN, with Bader's analysis of the density", "program": "our DFT code", "known_error": "In our tests on over 100 crystals, our DFT code's and VASP's mean charges of an element differed by 0.01 e in the median, and by about 0.3 e at most, in perchlorates, where our DFT code's match a calculation with all the electrons."}, "notes": ["Sites are numbered by element in the order of the structure's list, and are given only where an element's atoms differ by 0.05 e or more.", "A Bader charge is not an oxidation state: in a salt it's usually smaller, and in an alloy it also counts how the atoms share the space.", "Our own script averages the atoms' charges, and gives any maximum of the density on a bond between two like atoms of a non-metal or metalloid to those atoms.", "Electrons between the atoms, as in an electride, count as an atom's unless the density has a maximum there."], "values": {"mean_charges_e": {"Y": 1.64, "Ag": -1.06, "Ga": -0.93}, "charges_of_unlike_sites_e": {"Ga1": -1.48, "Ga2": -0.66}, "mean_basin_volumes_Å3": {"Y": 17.1, "Ag": 24.8, "Ga": 24.3}}, "structure": {"cell": {"a": 4.428, "b": 10.702, "c": 14.669}, "sites": [["Y", "4c", 0, 0.1384, 0.25], ["Y", "8f", 0, 0.4086, 0.109], ["Ag", "8f", 0, 0.2955, 0.5986], ["Ga", "4c", 0, 0.8513, 0.25], ["Ga", "8f", 0, 0.1053, 0.0405]], "relaxed_in": "r²SCAN", "starting_structure": "a calculated one from the Alexandria database"}, "ground_state": {"method": "r²SCAN", "program": "our DFT code", "energy_above_hull_meV_per_atom": 35, "magnetic_order": "none"}, "run_times": {"this_property": ["Our DFT code, r²SCAN single point with Bader charges (16 atoms, 288 k-points): 13 s on 16 vCPUs (AMD EPYC)."]}}